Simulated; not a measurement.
{"series": "Hf0.5Zr0.5O2 with 1 Al on cation sites, 1 X on cation sites and 1 anion vacancy, in a cell of 32 formula units, stress-free", "what_changes": "the element X", "about": "These values are gathered from the members' own records, and the series may have further members that aren't given here. A pair of members is compared in the methods that have both. The methods disagree on it if two put it in opposite orders, each by more than any stated margin, and it's otherwise too close to tell if one is within that margin. Signs are counted likewise. A percentage is null where the mean size is within the margin. Agreement between methods doesn't show that they're right.", "quantities": [{"quantity": "the monoclinic (P2₁/c) phase's energy over the polar phase's, in meV per formula unit", "methods_and_checks": ["DFT, from structures that the learned potential PET-MAD proposed. Each semilocal functional has its own relaxations, and any other method is a single point on those of r²SCAN+rVV10. The nearest checks against measurements follow, for r²SCAN+rVV10. The tetragonal phase's energy over the monoclinic's at 0 K, against the heats of that change in hot HfO2 and ZrO2: 28% too high on 2 values (mark 30%); the change is 98% off. This missed our marks. Whether the dopants with which one lab found a high remanent polarisation (Y, La, Sr, Ba, Nd, Sm and Er) favour polar over monoclinic HfO2, at 6.25%, more than those with a low one (Al, Ga, In, Mg, Co and Ni): 42 of 42 pairs go the right way. This met our marks. The order within either group wasn't tested. Which way HfO2's phases move with more Y, Sr, Ba, Mg or Ce, against experiment: 5 of 6 go the right way. This met our marks. The wrong one is Mg's."], "members": [{"member": "Y", "r²SCAN+rVV10": -36.2, "r²SCAN": -49.1, "PBEsol": -52.5, "LDA": -42.3, "HSE06": -58.0}, {"member": "Gd", "r²SCAN+rVV10": -36.0, "r²SCAN": -48.6, "PBEsol": -52.0, "LDA": -42.0, "HSE06": -57.5}, {"member": "Ga", "r²SCAN+rVV10": -36.7, "r²SCAN": -53.2, "PBEsol": -54.2, "LDA": -41.2, "HSE06": -65.4}, {"member": "Sc", "r²SCAN+rVV10": -38.7, "r²SCAN": -52.0, "PBEsol": -55.5, "LDA": -45.2, "HSE06": -61.0}], "agreement": {"margin": 2.0, "all methods": {"on_each_member's_sign": {"agree": 4, "disagree": 0}, "on_each_pair's_order": {"agree": 2, "disagree": 1, "too_close_to_tell": 3}}, "r²SCAN against r²SCAN+rVV10": {"on_each_member's_sign": {"agree": 4, "disagree": 0}, "on_each_pair's_order": {"agree": 2, "disagree": 0, "too_close_to_tell": 4}, "mean_difference": -13.8, "mean_absolute_difference_as_percent_of_the_mean_size": 37.5, "mean_absolute_difference_in_changes_between_members_as_percent_of_their_mean_size": null}, "PBEsol against r²SCAN+rVV10": {"on_each_member's_sign": {"agree": 4, "disagree": 0}, "on_each_pair's_order": {"agree": 2, "disagree": 0, "too_close_to_tell": 4}, "mean_difference": -16.6, "mean_absolute_difference_as_percent_of_the_mean_size": 45.1, "mean_absolute_difference_in_changes_between_members_as_percent_of_their_mean_size": null}, "LDA against r²SCAN+rVV10": {"on_each_member's_sign": {"agree": 4, "disagree": 0}, "on_each_pair's_order": {"agree": 2, "disagree": 0, "too_close_to_tell": 4}, "mean_difference": -5.77, "mean_absolute_difference_as_percent_of_the_mean_size": 15.7, "mean_absolute_difference_in_changes_between_members_as_percent_of_their_mean_size": null}, "HSE06 against r²SCAN+rVV10": {"on_each_member's_sign": {"agree": 4, "disagree": 0}, "on_each_pair's_order": {"agree": 2, "disagree": 0, "too_close_to_tell": 4}, "mean_difference": -23.6, "mean_absolute_difference_as_percent_of_the_mean_size": 63.9, "mean_absolute_difference_in_changes_between_members_as_percent_of_their_mean_size": null}}}, {"quantity": "the tetragonal (P4₂/nmc) phase's energy over the polar phase's, in meV per formula unit", "methods_and_checks": ["DFT, from structures that the learned potential PET-MAD proposed. Each semilocal functional has its own relaxations, and any other method is a single point on those of r²SCAN+rVV10. The nearest checks against measurements follow, for r²SCAN+rVV10. The tetragonal phase's energy over the monoclinic's at 0 K, against the heats of that change in hot HfO2 and ZrO2: 28% too high on 2 values (mark 30%); the change is 98% off. This missed our marks. Whether the dopants with which one lab found a high remanent polarisation (Y, La, Sr, Ba, Nd, Sm and Er) favour polar over monoclinic HfO2, at 6.25%, more than those with a low one (Al, Ga, In, Mg, Co and Ni): 42 of 42 pairs go the right way. This met our marks. The order within either group wasn't tested. Which way HfO2's phases move with more Y, Sr, Ba, Mg or Ce, against experiment: 5 of 6 go the right way. This met our marks. The wrong one is Mg's."], "members": [{"member": "Y", "r²SCAN+rVV10": 12.6, "r²SCAN": 16.6, "PBEsol": 12.5, "LDA": 0.7, "HSE06": 16.7}, {"member": "Gd", "r²SCAN+rVV10": 9.9, "r²SCAN": 13.9, "PBEsol": 10.2, "LDA": -1.3, "HSE06": 13.5}, {"member": "Ga", "note": "Its own record lists a doubt. Of the Hf and Zr that could have eight bonds in the tetragonal cell, fewer keep them in PBEsol (53%) than in r²SCAN+rVV10 (80%). So that cell has distorted there, and part of the difference between the functionals is one of structure.", "r²SCAN+rVV10": 10.8, "r²SCAN": 12.0, "LDA": -0.1, "HSE06": 12.8}, {"member": "Sc", "r²SCAN+rVV10": 20.1, "r²SCAN": 23.9, "PBEsol": 19.1, "LDA": 8.7, "HSE06": 24.3}]}, {"quantity": "the polar phase's gap, in eV", "methods_and_checks": ["DFT, from structures that the learned potential PET-MAD proposed. Each semilocal functional has its own relaxations, and any other method is a single point on those of r²SCAN+rVV10. The gap counts a defect's level. The nearest checks against measurements follow. The HSE06 gap, against a film of Hf0.5Zr0.5O2: 6% too high on 1 value (mark 10%). This met our marks."], "members": [{"member": "Y", "r²SCAN+rVV10": 4.14, "r²SCAN": 4.22, "PBEsol": 3.7, "LDA": 3.66, "HSE06": 5.3}, {"member": "Gd", "r²SCAN+rVV10": 4.13, "r²SCAN": 4.21, "PBEsol": 3.69, "LDA": 3.66, "HSE06": 5.29}, {"member": "Ga", "r²SCAN+rVV10": 4.03, "r²SCAN": 4.05, "PBEsol": 3.58, "LDA": 3.59, "HSE06": 5.15}, {"member": "Sc", "r²SCAN+rVV10": 4.15, "r²SCAN": 4.23, "PBEsol": 3.71, "LDA": 3.67, "HSE06": 5.31}], "agreement": {"margin": 0.03, "all methods": {"on_each_member's_sign": {"agree": 4, "disagree": 0}, "on_each_pair's_order": {"agree": 3, "disagree": 0, "too_close_to_tell": 3}}, "r²SCAN against r²SCAN+rVV10": {"on_each_member's_sign": {"agree": 4, "disagree": 0}, "on_each_pair's_order": {"agree": 3, "disagree": 0, "too_close_to_tell": 3}, "mean_difference": 0.065, "mean_absolute_difference_as_percent_of_the_mean_size": 1.6, "mean_absolute_difference_in_changes_between_members_as_percent_of_their_mean_size": 48.6}, "PBEsol against r²SCAN+rVV10": {"on_each_member's_sign": {"agree": 4, "disagree": 0}, "on_each_pair's_order": {"agree": 3, "disagree": 0, "too_close_to_tell": 3}, "mean_difference": -0.443, "mean_absolute_difference_as_percent_of_the_mean_size": 10.8, "mean_absolute_difference_in_changes_between_members_as_percent_of_their_mean_size": 8.1}, "LDA against r²SCAN+rVV10": {"on_each_member's_sign": {"agree": 4, "disagree": 0}, "on_each_pair's_order": {"agree": 3, "disagree": 0, "too_close_to_tell": 3}, "mean_difference": -0.468, "mean_absolute_difference_as_percent_of_the_mean_size": 11.4, "mean_absolute_difference_in_changes_between_members_as_percent_of_their_mean_size": 35.1}, "HSE06 against r²SCAN+rVV10": {"on_each_member's_sign": {"agree": 4, "disagree": 0}, "on_each_pair's_order": {"agree": 3, "disagree": 0, "too_close_to_tell": 3}, "mean_difference": 1.15, "mean_absolute_difference_as_percent_of_the_mean_size": 28.0, "mean_absolute_difference_in_changes_between_members_as_percent_of_their_mean_size": 32.4}}}, {"quantity": "the barrier to uniform reversal by the tetragonal structure, in meV per formula unit", "methods_and_checks": ["DFT, from structures that the learned potential PET-MAD proposed. Each semilocal functional has its own relaxations, and any other method is a single point on those of r²SCAN+rVV10. A barrier is its top over the starting state, so it leaves out the larger climb from any lower structure on the way. Barriers have no measured values. The nearest checks against measurements follow, for r²SCAN+rVV10. The steepest slope of a uniform reversal's energy against its polarisation, on the route where it's least, against the coercive fields along c of (111) HfO2 films with Ce, Y or Zr: 7.7 times as large on 5 values (mark 50%). This missed our marks. Films switch by nuclei and moving walls."], "members": [{"member": "Y", "r²SCAN+rVV10": 41.2, "r²SCAN": 39.4, "PBEsol": 39.7, "LDA": 35.8, "HSE06": 40.0}, {"member": "Gd", "r²SCAN+rVV10": 39.5, "r²SCAN": 36.9, "PBEsol": 39.0, "LDA": 34.7, "HSE06": 37.8}, {"member": "Ga", "r²SCAN+rVV10": 47.6, "r²SCAN": 45.4, "PBEsol": 45.0, "LDA": 46.1, "HSE06": 43.3}, {"member": "Sc", "r²SCAN+rVV10": 47.1, "r²SCAN": 47.6, "PBEsol": 45.0, "LDA": 41.3, "HSE06": 47.5}], "agreement": {"margin": 2.0, "all methods": {"on_each_member's_sign": {"agree": 4, "disagree": 0}, "on_each_pair's_order": {"agree": 4, "disagree": 1, "too_close_to_tell": 1}}, "r²SCAN against r²SCAN+rVV10": {"on_each_member's_sign": {"agree": 4, "disagree": 0}, "on_each_pair's_order": {"agree": 4, "disagree": 0, "too_close_to_tell": 2}, "mean_difference": -1.53, "mean_absolute_difference_as_percent_of_the_mean_size": 4.0, "mean_absolute_difference_in_changes_between_members_as_percent_of_their_mean_size": 32.1}, "PBEsol against r²SCAN+rVV10": {"on_each_member's_sign": {"agree": 4, "disagree": 0}, "on_each_pair's_order": {"agree": 4, "disagree": 0, "too_close_to_tell": 2}, "mean_difference": -1.68, "mean_absolute_difference_as_percent_of_the_mean_size": 3.8, "mean_absolute_difference_in_changes_between_members_as_percent_of_their_mean_size": 22.8}, "LDA against r²SCAN+rVV10": {"on_each_member's_sign": {"agree": 4, "disagree": 0}, "on_each_pair's_order": {"agree": 4, "disagree": 0, "too_close_to_tell": 2}, "mean_difference": -4.38, "mean_absolute_difference_as_percent_of_the_mean_size": 10.0, "mean_absolute_difference_in_changes_between_members_as_percent_of_their_mean_size": 44.7}, "HSE06 against r²SCAN+rVV10": {"on_each_member's_sign": {"agree": 4, "disagree": 0}, "on_each_pair's_order": {"agree": 4, "disagree": 0, "too_close_to_tell": 2}, "mean_difference": -1.7, "mean_absolute_difference_as_percent_of_the_mean_size": 4.3, "mean_absolute_difference_in_changes_between_members_as_percent_of_their_mean_size": 48.3}}}, {"quantity": "the barrier to uniform reversal across the cation planes, in meV per formula unit", "methods_and_checks": ["DFT, from structures that the learned potential PET-MAD proposed. Each semilocal functional has its own relaxations, and any other method is a single point on those of r²SCAN+rVV10. A barrier is its top over the starting state, so it leaves out the larger climb from any lower structure on the way. Barriers have no measured values. The nearest checks against measurements follow, for r²SCAN+rVV10. The steepest slope of a uniform reversal's energy against its polarisation, on the route where it's least, against the coercive fields along c of (111) HfO2 films with Ce, Y or Zr: 7.7 times as large on 5 values (mark 50%). This missed our marks. Films switch by nuclei and moving walls."], "members": [{"member": "Y", "r²SCAN+rVV10": 134.4, "r²SCAN": 147.4, "PBEsol": 135.8, "LDA": 131.2, "HSE06": 164.3}, {"member": "Gd", "r²SCAN+rVV10": 132.4, "r²SCAN": 145.4, "PBEsol": 133.7, "LDA": 129.1, "HSE06": 162.2}, {"member": "Ga", "r²SCAN+rVV10": 137.1, "r²SCAN": 150.4, "PBEsol": 137.5, "LDA": 133.4, "HSE06": 167.0}, {"member": "Sc", "r²SCAN+rVV10": 135.8, "r²SCAN": 148.7, "PBEsol": 137.4, "LDA": 133.6, "HSE06": 165.6}], "agreement": {"margin": 2.0, "all methods": {"on_each_member's_sign": {"agree": 4, "disagree": 0}, "on_each_pair's_order": {"agree": 2, "disagree": 0, "too_close_to_tell": 4}}, "r²SCAN against r²SCAN+rVV10": {"on_each_member's_sign": {"agree": 4, "disagree": 0}, "on_each_pair's_order": {"agree": 3, "disagree": 0, "too_close_to_tell": 3}, "mean_difference": 13.0, "mean_absolute_difference_as_percent_of_the_mean_size": 9.7, "mean_absolute_difference_in_changes_between_members_as_percent_of_their_mean_size": 7.7}, "PBEsol against r²SCAN+rVV10": {"on_each_member's_sign": {"agree": 4, "disagree": 0}, "on_each_pair's_order": {"agree": 2, "disagree": 0, "too_close_to_tell": 4}, "mean_difference": 1.17, "mean_absolute_difference_as_percent_of_the_mean_size": 0.9, "mean_absolute_difference_in_changes_between_members_as_percent_of_their_mean_size": 23.9}, "LDA against r²SCAN+rVV10": {"on_each_member's_sign": {"agree": 4, "disagree": 0}, "on_each_pair's_order": {"agree": 3, "disagree": 0, "too_close_to_tell": 3}, "mean_difference": -3.1, "mean_absolute_difference_as_percent_of_the_mean_size": 2.3, "mean_absolute_difference_in_changes_between_members_as_percent_of_their_mean_size": 29.7}, "HSE06 against r²SCAN+rVV10": {"on_each_member's_sign": {"agree": 4, "disagree": 0}, "on_each_pair's_order": {"agree": 3, "disagree": 0, "too_close_to_tell": 3}, "mean_difference": 29.8, "mean_absolute_difference_as_percent_of_the_mean_size": 22.1, "mean_absolute_difference_in_changes_between_members_as_percent_of_their_mean_size": 2.6}}}, {"quantity": "the barrier on the lowest free path found, in meV per formula unit", "methods_and_checks": ["DFT, from structures that the learned potential PET-MAD proposed. Each semilocal functional has its own relaxations, and any other method is a single point on those of r²SCAN+rVV10. A barrier is its top over the starting state, so it leaves out the larger climb from any lower structure on the way. On a free path the rows of atoms needn't reverse in step, so its barrier depends on the cell's size. The main method is r²SCAN+rVV10. The other methods have only the saddle that is highest in the main one. Barriers have no measured values. The nearest checks against measurements follow, for r²SCAN+rVV10. The steepest slope of a uniform reversal's energy against its polarisation, on the route where it's least, against the coercive fields along c of (111) HfO2 films with Ce, Y or Zr: 7.7 times as large on 5 values (mark 50%). This missed our marks. Films switch by nuclei and moving walls."], "members": [{"member": "Y", "r²SCAN+rVV10": 25.8, "r²SCAN": 29.0, "PBEsol": 24.3, "LDA": 13.4, "HSE06": 28.1}, {"member": "Gd", "note": "Its own record lists a doubt. In LDA no saddle was found near the free path's top, so it has no value there.", "r²SCAN+rVV10": 25.2, "r²SCAN": 28.3, "PBEsol": 23.6, "HSE06": 27.3}, {"member": "Ga", "r²SCAN+rVV10": 31.0, "r²SCAN": 29.0, "PBEsol": 30.5, "LDA": 32.1, "HSE06": 27.6}, {"member": "Sc", "r²SCAN+rVV10": 33.8, "r²SCAN": 33.0, "PBEsol": 33.7, "LDA": 30.7, "HSE06": 32.0}], "agreement": {"margin": 2.0, "all methods": {"on_each_member's_sign": {"agree": 4, "disagree": 0}, "on_each_pair's_order": {"agree": 2, "disagree": 0, "too_close_to_tell": 4}}, "r²SCAN against r²SCAN+rVV10": {"on_each_member's_sign": {"agree": 4, "disagree": 0}, "on_each_pair's_order": {"agree": 3, "disagree": 0, "too_close_to_tell": 3}, "mean_difference": 0.875, "mean_absolute_difference_as_percent_of_the_mean_size": 7.9, "mean_absolute_difference_in_changes_between_members_as_percent_of_their_mean_size": 62.9}, "PBEsol against r²SCAN+rVV10": {"on_each_member's_sign": {"agree": 4, "disagree": 0}, "on_each_pair's_order": {"agree": 5, "disagree": 0, "too_close_to_tell": 1}, "mean_difference": -0.925, "mean_absolute_difference_as_percent_of_the_mean_size": 3.2, "mean_absolute_difference_in_changes_between_members_as_percent_of_their_mean_size": 17.7}, "HSE06 against r²SCAN+rVV10": {"on_each_member's_sign": {"agree": 4, "disagree": 0}, "on_each_pair's_order": {"agree": 3, "disagree": 0, "too_close_to_tell": 3}, "mean_difference": -0.2, "mean_absolute_difference_as_percent_of_the_mean_size": 8.3, "mean_absolute_difference_in_changes_between_members_as_percent_of_their_mean_size": 67.7}, "LDA against r²SCAN+rVV10": {"on_each_member's_sign": {"agree": 3, "disagree": 0}, "on_each_pair's_order": {"agree": 2, "disagree": 0, "too_close_to_tell": 1}, "mean_difference": -4.8, "mean_absolute_difference_as_percent_of_the_mean_size": 18.3, "mean_absolute_difference_in_changes_between_members_as_percent_of_their_mean_size": 168.8}}}, {"quantity": "the polarisation that reverses by the tetragonal structure, in μC/cm²", "methods_and_checks": ["DFT, from structures that the learned potential PET-MAD proposed. Each semilocal functional has its own relaxations, and any other method is a single point on those of r²SCAN+rVV10. The nearest checks against measurements follow, for r²SCAN+rVV10. The polarisation by the tetragonal route, against spontaneous ones inferred from Y-doped HfO2 films: 12% off on 3 values (mark 20%). This met our marks. That polarisation, against √3 times the remanent one of (111) HfO2 films with Ce, Y or Zr: 2.1 times as large on 5 values (mark 20%); the changes are 46% off; 2 of 2 go the right way. This missed our marks. A remanent value counts only the part of a film that is polar and switches."], "members": [{"member": "Y", "r²SCAN+rVV10": 47.3, "r²SCAN": 45.1, "PBEsol": 48.1, "LDA": 50.3}, {"member": "Gd", "r²SCAN+rVV10": 47.3, "r²SCAN": 44.7, "PBEsol": 48.0, "LDA": 50.2}, {"member": "Ga", "r²SCAN+rVV10": 44.2, "r²SCAN": 42.0, "PBEsol": 45.6, "LDA": 47.9}, {"member": "Sc", "r²SCAN+rVV10": 48.0, "r²SCAN": 46.0, "PBEsol": 48.8, "LDA": 51.0}], "agreement": {"margin": 0.3, "all methods": {"on_each_member's_sign": {"agree": 4, "disagree": 0}, "on_each_pair's_order": {"agree": 5, "disagree": 0, "too_close_to_tell": 1}}, "r²SCAN against r²SCAN+rVV10": {"on_each_member's_sign": {"agree": 4, "disagree": 0}, "on_each_pair's_order": {"agree": 5, "disagree": 0, "too_close_to_tell": 1}, "mean_difference": -2.25, "mean_absolute_difference_as_percent_of_the_mean_size": 4.8, "mean_absolute_difference_in_changes_between_members_as_percent_of_their_mean_size": 15.8}, "PBEsol against r²SCAN+rVV10": {"on_each_member's_sign": {"agree": 4, "disagree": 0}, "on_each_pair's_order": {"agree": 5, "disagree": 0, "too_close_to_tell": 1}, "mean_difference": 0.925, "mean_absolute_difference_as_percent_of_the_mean_size": 2.0, "mean_absolute_difference_in_changes_between_members_as_percent_of_their_mean_size": 18.4}, "LDA against r²SCAN+rVV10": {"on_each_member's_sign": {"agree": 4, "disagree": 0}, "on_each_pair's_order": {"agree": 5, "disagree": 0, "too_close_to_tell": 1}, "mean_difference": 3.15, "mean_absolute_difference_as_percent_of_the_mean_size": 6.7, "mean_absolute_difference_in_changes_between_members_as_percent_of_their_mean_size": 21.1}}}, {"quantity": "the polarisation that reverses across the cation planes, in μC/cm²", "methods_and_checks": ["DFT, from structures that the learned potential PET-MAD proposed. Each semilocal functional has its own relaxations, and any other method is a single point on those of r²SCAN+rVV10. The nearest checks against measurements follow, for r²SCAN+rVV10. The polarisation by the tetragonal route, against spontaneous ones inferred from Y-doped HfO2 films: 12% off on 3 values (mark 20%). This met our marks. That polarisation, against √3 times the remanent one of (111) HfO2 films with Ce, Y or Zr: 2.1 times as large on 5 values (mark 20%); the changes are 46% off; 2 of 2 go the right way. This missed our marks. A remanent value counts only the part of a film that is polar and switches."], "members": [{"member": "Y", "r²SCAN+rVV10": 70.3, "r²SCAN": 71.7, "PBEsol": 69.8, "LDA": 69.4}, {"member": "Gd", "r²SCAN+rVV10": 70.0, "r²SCAN": 71.6, "PBEsol": 69.7, "LDA": 69.3}, {"member": "Ga", "r²SCAN+rVV10": 71.7, "r²SCAN": 73.2, "PBEsol": 70.8, "LDA": 70.5}, {"member": "Sc", "r²SCAN+rVV10": 70.6, "r²SCAN": 71.9, "PBEsol": 70.1, "LDA": 69.7}], "agreement": {"margin": 0.3, "all methods": {"on_each_member's_sign": {"agree": 4, "disagree": 0}, "on_each_pair's_order": {"agree": 3, "disagree": 0, "too_close_to_tell": 3}}, "r²SCAN against r²SCAN+rVV10": {"on_each_member's_sign": {"agree": 4, "disagree": 0}, "on_each_pair's_order": {"agree": 3, "disagree": 0, "too_close_to_tell": 3}, "mean_difference": 1.45, "mean_absolute_difference_as_percent_of_the_mean_size": 2.1, "mean_absolute_difference_in_changes_between_members_as_percent_of_their_mean_size": 18.5}, "PBEsol against r²SCAN+rVV10": {"on_each_member's_sign": {"agree": 4, "disagree": 0}, "on_each_pair's_order": {"agree": 4, "disagree": 0, "too_close_to_tell": 2}, "mean_difference": -0.55, "mean_absolute_difference_as_percent_of_the_mean_size": 0.8, "mean_absolute_difference_in_changes_between_members_as_percent_of_their_mean_size": 33.3}, "LDA against r²SCAN+rVV10": {"on_each_member's_sign": {"agree": 4, "disagree": 0}, "on_each_pair's_order": {"agree": 4, "disagree": 0, "too_close_to_tell": 2}, "mean_difference": -0.925, "mean_absolute_difference_as_percent_of_the_mean_size": 1.3, "mean_absolute_difference_in_changes_between_members_as_percent_of_their_mean_size": 27.8}}}]}